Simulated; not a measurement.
{"formula": "Pb7Bi4Se13", "space_group": "C2/m", "property": "the band gap in LAK, TASK, mTASK or HLE17, semilocal stand-ins for a hybrid", "method": {"name": "a meta-GGA made for gaps, starting from the crystal as relaxed in r²SCAN+rVV10", "program": "VASP 6.6.1", "settings": {"functional": "HLE17"}, "run_in": "HLE17", "in_general": "Each meta-GGA is self-consistent on the ground state's structure and magnetic order, without spin–orbit coupling. Against measured gaps, our mean signed errors for s–p semiconductors and for insulators over 4.5 eV were: TASK +0.1 and −0.5 eV, mTASK +0.4 and +0.5, LAK −0.2 and −2.4, HLE17 −0.3 and −1.7, and r²SCAN −0.6 and −2.5. All were low for oxides with empty d shells, and TASK averaged −0.7 in oxides and fluorides. VASP gives the levels, and our own scripts find the band edges. Any check in GPAW calls Libxc through a wrapper of our own for LAK and HLE17, and makes some of its PAW files afresh.", "caveats": ["HLE17's authors scaled its exchange and correlation empirically, partly to match semiconductors' measured band gaps, and this crystal may have been among those used.", "The real crystal has Pb and Bi partly mixed. This is an ordered model of it."]}, "values": {"band_gap_in_HLE17_in_eV": 1.09, "excess_of_the_least_direct_gap_over_the_band_gap_in_HLE17_in_eV": 0}, "structure": {"cell": {"a": 14.072, "b": 4.229, "c": 23.654, "beta": 96.79}, "sites": [["Pb", "2a", 0, 0, 0], ["Pb", "4i", 0.1472, 0, 0.5414], ["Pb", "4i", 0.2611, 0, 0.2844], ["Pb", "4i", 0.4799, 0, 0.163], ["Bi", "4i", 0.2571, 0, 0.9138], ["Bi", "4i", 0.4407, 0, 0.6234], ["Se", "2d", 0, 0.5, 0.5], ["Se", "4i", 0.0784, 0, 0.6518], ["Se", "4i", 0.1207, 0, 0.1178], ["Se", "4i", 0.1514, 0, 0.8071], ["Se", "4i", 0.2082, 0, 0.408], ["Se", "4i", 0.3672, 0, 0.0402], ["Se", "4i", 0.3834, 0, 0.7314]], "relaxed_in": "r²SCAN+rVV10", "starting_structure": "a calculated one from the Materials Project"}, "notes_on_the_results": {"notes": ["Band gap in HLE17, by VASP, on the structure that r²SCAN+rVV10 gave: 1.09 eV, direct, at the zone-boundary point k = (1, 0, −0.5). Here k is in the reciprocal axes of the conventional cell.", "Band gap in r²SCAN+rVV10 itself, by our DFT code in the ground state: 0.77 eV, direct, at the zone-boundary point k = (1, 0, −0.5)."]}, "run_times": {"this_calculation": ["VASP, HLE17 ground state and band-edge search (24 atoms, 40 k-points): 26 min on 16 vCPUs (AMD EPYC)."]}}